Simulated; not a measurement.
{"material": "amorphous SiO₂/largely crystalline HfO₂ with an oxide layer of 75% Ce and 25% Sr", "family": "dipole layers between amorphous silica and largely crystalline hafnia", "design": {"dopant": "Sr", "codopant": "Ce", "share": 75}, "added_cations_1e14_per_cm2": {"Ce": 5.44, "Sr": 1.81}, "method": "Learned potentials made this structure. NEP89 quenched the two films, and PET-MAD relaxed them, and then, with every mass set to 25 u, melted the middle of the stack at 5000 K, held it at 3200 K for 4.5 ps, cooled it to 1400 K in 9 ps and then to 100 K, and relaxed it. r²SCAN at 500 eV (PAW, Γ point, dipole correction) then relaxed it for up to 12 steps, towards 0.12 eV/Å. Atoms tagged 0 stayed where the potentials put them, and those tagged 2 moved as one body. The undoped stacks' and crystalline oxides' values were calculated beforehand in the DFT code, with the same PAW files. A threshold shift is the vacuum step of a blank, which is the same stack with a layer of HfO₂, less this stack's.", "check_against_measurements": "This method missed its check: for six elements, differences between mean shifts were 0.32 V off, where 0.25 was allowed and predicting no change gives 0.44. That supports a large change's direction, and not its size. The other quantities are unchecked. No measured shift was compared for Ce. Measured with Sr alone, in other stacks: the most negative of five caps of unknown dose (Kirsch et al., Applied Physics Letters, 2008), whose shifts were 0.25 to 0.6 V in size (Sivasubramani et al., VLSI Symposium 2007).", "limits": "There is no silicon channel, gate metal or fixed charge, and the layer was put at the interface by hand. The potentials have no explicit long-range electrostatics. PET-MAD's energies favour large dipoles more than r²SCAN's do, so it probably exaggerates differences between layers. The slab's free faces can set its gap. The melt's height is fixed by an assumed volume for each oxide, which the added thickness mostly repeats.", "note": "This is one small glass. Its step scatters from glass to glass by 0.6 to 1.2 V, depending on the layer, so only the mean of many is a prediction. A state's shares are as the DFT code divides it among the atoms, and another division would give other shares.", "zero_of_the_shifts": "The blank only adds HfO₂ to HfO₂, which should shift nothing, yet its vacuum step lies 0.26 ± 0.05 V from that of the stack with no layer, for an unknown cause. So the zero of these shifts is unsure by about that much, and those from the blank were mostly more negative than the measured ones.", "threshold_shift_of_all_cells_V": {"mean": -0.599, "standard_error": 0.063, "cells": 122, "mean_from_the_stack_with_no_layer": -0.347}, "r2SCAN": {"vacuum_step_hafnia_less_silica_eV": -0.504, "slab_gap_eV": 1.631, "highest_filled_state_shares": {"Si": 0.0, "O": 0.95, "Hf": 0.04, "Sr": 0.0, "Ce": 0.0}, "lowest_empty_state_shares": {"Si": 0.0, "O": 0.04, "Hf": 0.0, "Sr": 0.0, "Ce": 0.96}, "threshold_shift_V": -0.737, "largest_force_left_eV_per_angstrom": 0.054, "dopants": {"Ce": {"effective_coordination_number": 5.64, "oxygen_bond_angstrom": 2.271, "share_of_its_oxygens_on_Si": 0.44, "share_of_its_oxygens_on_Hf": 0.59}, "Sr": {"effective_coordination_number": 5.1, "oxygen_bond_angstrom": 2.519, "share_of_its_oxygens_on_Si": 0.7, "share_of_its_oxygens_on_Hf": 0.3}}, "Si_O_Si_bridges": 40, "oxygens_on_one_Si": 16, "O_O_bonds": 0}, "structure_from_the_learned_potentials": {"cell_angstrom": [10.5, 10.5, 29.0], "elements": "Si Si O O O O Si Si O Si Si Si O O Si O O O O O Si Si Si O Si Si O O Si Si O Si O O O O O Si Si O O O O O O O O O O O Si O Si O O O Si O O O Si O O O O O O O O Si Si O O O O O Hf Hf Hf O O O Hf O O O O O Hf O Hf O Hf O O O O Hf O O Hf O Hf Hf Hf O O Hf Hf O Hf O O O O O Hf O O O O O Hf Hf Hf O Hf O Hf O O O O O O Hf O O O O O Hf O Hf O O O O Sr O Ce O O O O O Ce O Ce O Sr Ce O O Ce Ce", "tags": "1110111010001000001010101001111100010000111001100100101001011110011001011121111112121222212121211222122211121122221211122121211222111122222211211111111111111111111111", "positions_angstrom": [[2.398, 10.436, 12.315], [8.102, 1.089, 8.996], [2.019, 5.726, 9.387], [2.651, 1.291, 7.012], [2.732, 9.138, 13.288], [9.946, 8.87, 10.747], [8.844, 4.723, 15.416], [8.625, 1.405, 5.902], [7.985, 8.143, 12.414], [2.862, 2.906, 6.942], [1.826, 6.92, 8.295], [10.411, 3.842, 5.853], [1.028, 3.945, 18.113], [6.499, 3.457, 7.176], [7.624, 4.631, 7.22], [4.256, 3.054, 6.021], [7.015, 5.874, 6.396], [8.949, 10.359, 5.48], [9.431, 6.329, 11.153], [7.37, 8.236, 5.354], [6.803, 7.67, 13.396], [3.783, 0.12, 7.049], [2.795, 4.332, 9.833], [3.461, 9.398, 6.018], [8.773, 7.787, 11.052], [7.291, 8.768, 8.56], [8.755, 1.414, 7.546], [4.654, 1.502, 15.5], [10.044, 10.124, 15.01], [7.983, 3.874, 10.013], [6.585, 10.498, 17.486], [4.143, 8.518, 13.922], [2.096, 7.242, 5.149], [6.136, 8.044, 7.67], [7.091, 1.838, 5.416], [4.52, 9.147, 15.342], [9.135, 4.276, 6.765], [0.604, 6.722, 5.636], [6.324, 7.329, 6.207], [3.176, 3.6, 8.401], [0.824, 0.206, 11.944], [8.822, 0.689, 14.9], [7.28, 2.378, 9.628], [7.843, 4.937, 8.783], [9.776, 2.42, 5.271], [7.616, 7.959, 9.898], [1.784, 8.255, 9.194], [1.421, 3.504, 6.436], [3.222, 7.095, 7.472], [10.175, 8.732, 14.185], [3.409, 7.758, 5.994], [8.639, 8.682, 7.601], [6.863, 4.574, 12.96], [4.869, 7.239, 5.485], [3.14, 9.995, 10.918], [10.0, 7.893, 5.371], [8.78, 8.806, 5.953], [1.128, 0.113, 9.396], [7.026, 10.352, 8.808], [7.232, 4.311, 11.374], [10.498, 10.371, 10.56], [7.254, 7.849, 14.93], [1.677, 3.604, 10.776], [5.224, 0.85, 6.825], [3.758, 9.966, 8.51], [2.048, 8.156, 16.315], [4.1, 4.337, 10.757], [0.204, 5.249, 5.016], [0.657, 6.54, 7.254], [2.47, 9.69, 9.465], [5.748, 2.313, 6.304], [9.215, 0.751, 10.123], [5.272, 4.397, 18.334], [9.55, 3.358, 15.987], [7.77, 2.548, 23.979], [2.813, 2.932, 16.674], [2.601, 1.504, 15.016], [5.0, 3.127, 16.697], [5.547, 7.785, 19.433], [4.168, 8.935, 18.273], [0.955, 0.412, 14.844], [2.52, 6.053, 23.972], [6.259, 0.831, 19.402], [10.212, 2.551, 23.922], [1.731, 3.2, 14.397], [7.772, 6.047, 23.974], [2.514, 9.552, 23.976], [10.166, 7.804, 21.965], [8.917, 7.8, 23.551], [1.902, 0.265, 19.444], [6.33, 9.548, 22.451], [6.451, 2.727, 20.241], [8.918, 0.797, 23.554], [8.191, 4.442, 13.922], [7.443, 4.295, 22.162], [4.776, 4.822, 15.726], [8.972, 3.049, 19.055], [3.664, 0.799, 23.552], [4.916, 0.798, 21.967], [7.445, 0.796, 22.166], [4.281, 4.816, 19.989], [4.917, 7.797, 21.965], [3.664, 7.801, 23.549], [3.666, 4.3, 23.553], [10.133, 0.844, 19.837], [3.784, 6.541, 19.178], [1.452, 5.96, 12.763], [1.08, 6.053, 22.446], [4.639, 10.341, 16.921], [6.14, 5.891, 20.293], [6.33, 6.047, 22.45], [7.444, 7.799, 22.164], [4.916, 4.298, 21.969], [10.168, 0.799, 21.966], [6.026, 9.588, 20.327], [10.213, 6.052, 23.919], [1.07, 4.098, 16.097], [6.962, 2.855, 17.301], [0.785, 2.497, 20.354], [2.194, 7.803, 22.157], [2.195, 0.802, 22.16], [4.578, 1.505, 18.303], [6.329, 2.545, 22.452], [7.299, 4.166, 19.0], [1.078, 9.553, 22.446], [3.18, 3.263, 19.758], [2.275, 2.037, 18.54], [10.208, 9.553, 23.921], [1.081, 2.551, 22.448], [2.519, 2.552, 23.977], [3.175, 1.178, 12.981], [7.737, 7.944, 19.109], [8.75, 5.491, 19.628], [9.513, 3.579, 10.337], [4.955, 9.548, 23.919], [8.917, 4.296, 23.549], [4.961, 2.548, 23.925], [4.963, 6.052, 23.925], [7.766, 9.548, 23.984], [2.195, 4.301, 22.162], [0.718, 6.103, 20.346], [10.447, 4.302, 19.75], [10.167, 4.297, 21.963], [9.576, 7.429, 19.884], [9.764, 9.642, 16.591], [6.348, 6.113, 13.09], [2.618, 0.409, 16.888], [5.464, 8.557, 12.991], [5.093, 2.256, 11.335], [3.663, 7.025, 14.266], [1.333, 9.315, 17.929], [5.726, 3.504, 13.255], [8.016, 5.466, 16.577], [0.183, 1.249, 17.912], [10.17, 7.481, 18.018], [10.236, 5.551, 15.101], [8.62, 1.4, 16.949], [5.954, 7.203, 17.498], [8.092, 7.74, 16.933], [2.202, 5.666, 15.891], [3.65, 4.8, 13.368], [1.208, 7.269, 14.497], [10.435, 9.347, 19.99], [8.263, 0.628, 19.238], [0.14, 4.651, 11.795], [4.025, 6.652, 16.682]]}, "structure_after_r2SCAN": {"cell_angstrom": [10.5, 10.5, 29.0], "elements": "Si Si O O O O Si Si O Si Si Si O O Si O O O O O Si Si Si O Si Si O O Si Si O Si O O O O O Si Si O O O O O O O O O O O Si O Si O O O Si O O O Si O O O O O O O O Si Si O O O O O Hf Hf Hf O O O Hf O O O O O Hf O Hf O Hf O O O O Hf O O Hf O Hf Hf Hf O O Hf Hf O Hf O O O O O Hf O O O O O Hf Hf Hf O Hf O Hf O O O O O O Hf O O O O O Hf O Hf O O O O Sr O Ce O O O O O Ce O Ce O Sr Ce O O Ce Ce", "tags": "1110111010001000001010101001111100010000111001100100101001011110011001011121111112121222212121211222122211121122221211122121211222111122222211211111111111111111111111", "positions_angstrom": [[2.272, 10.7, 12.195], [8.06, 1.111, 8.98], [1.988, 5.72, 9.352], [2.651, 1.291, 7.012], [2.597, 9.486, 13.251], [9.916, 8.852, 10.685], [8.564, 5.119, 15.374], [8.625, 1.405, 5.902], [7.845, 8.359, 12.303], [2.862, 2.906, 6.942], [1.826, 6.92, 8.295], [10.411, 3.842, 5.853], [0.783, 4.454, 17.906], [6.499, 3.457, 7.176], [7.624, 4.631, 7.22], [4.256, 3.054, 6.021], [7.015, 5.874, 6.396], [8.949, 10.359, 5.48], [9.284, 6.346, 11.296], [7.37, 8.236, 5.354], [6.605, 7.866, 13.19], [3.783, 0.12, 7.049], [2.771, 4.359, 9.819], [3.461, 9.398, 6.018], [8.709, 7.814, 11.048], [7.291, 8.768, 8.56], [8.755, 1.414, 7.546], [4.34, 1.872, 15.249], [9.76, 10.503, 14.719], [7.959, 3.893, 10.03], [6.305, 10.943, 17.213], [4.005, 8.814, 13.811], [2.096, 7.242, 5.149], [6.136, 8.044, 7.67], [7.091, 1.838, 5.416], [4.427, 9.428, 15.219], [9.135, 4.276, 6.765], [0.604, 6.722, 5.636], [6.324, 7.329, 6.207], [3.176, 3.6, 8.401], [0.702, 0.328, 11.816], [8.496, 1.011, 14.547], [7.257, 2.408, 9.604], [7.843, 4.937, 8.783], [9.776, 2.42, 5.271], [7.595, 7.902, 9.853], [1.827, 8.237, 9.231], [1.421, 3.504, 6.436], [3.222, 7.095, 7.472], [9.949, 9.082, 13.974], [3.409, 7.758, 5.994], [8.639, 8.682, 7.601], [6.67, 4.809, 12.852], [4.869, 7.239, 5.485], [3.061, 10.177, 10.863], [10.0, 7.893, 5.371], [8.78, 8.806, 5.953], [1.053, 0.065, 9.276], [7.026, 10.352, 8.808], [7.119, 4.314, 11.348], [10.431, 10.362, 10.456], [7.013, 7.94, 14.741], [1.672, 3.694, 10.826], [5.224, 0.85, 6.825], [3.758, 9.966, 8.51], [1.832, 8.562, 16.13], [4.097, 4.44, 10.701], [0.204, 5.249, 5.016], [0.657, 6.54, 7.254], [2.44, 9.716, 9.43], [5.748, 2.313, 6.304], [9.162, 0.763, 10.092], [5.024, 4.906, 17.968], [9.308, 3.732, 15.816], [7.477, 3.137, 23.712], [2.511, 3.35, 16.416], [2.284, 1.923, 14.786], [4.747, 3.513, 16.418], [5.272, 8.349, 19.235], [3.863, 9.398, 18.083], [0.651, 0.825, 14.588], [2.227, 6.642, 23.706], [5.993, 1.434, 19.136], [9.919, 3.14, 23.655], [1.366, 3.613, 14.13], [7.479, 6.636, 23.707], [2.221, 10.141, 23.71], [9.873, 8.393, 21.698], [8.624, 8.389, 23.285], [1.613, 0.78, 19.227], [6.037, 10.137, 22.185], [6.114, 3.34, 19.928], [8.625, 1.386, 23.287], [7.921, 4.839, 13.896], [7.15, 4.884, 21.895], [4.484, 5.192, 15.454], [8.706, 3.606, 18.822], [3.371, 1.388, 23.285], [4.623, 1.387, 21.7], [7.152, 1.385, 21.899], [4.124, 5.252, 19.697], [4.624, 8.386, 21.698], [3.371, 8.39, 23.282], [3.373, 4.889, 23.286], [9.834, 1.421, 19.571], [3.517, 6.956, 18.886], [1.271, 6.195, 12.694], [0.788, 6.642, 22.179], [4.363, 10.754, 16.696], [5.872, 6.467, 20.025], [6.037, 6.636, 22.184], [7.151, 8.388, 21.897], [4.623, 4.887, 21.702], [9.874, 1.388, 21.699], [5.75, 10.186, 20.062], [9.92, 6.641, 23.652], [0.803, 4.518, 15.913], [6.679, 3.206, 17.027], [0.518, 3.057, 20.086], [1.901, 8.392, 21.891], [1.902, 1.391, 21.893], [4.285, 1.976, 18.024], [6.036, 3.134, 22.185], [7.108, 4.764, 18.571], [0.785, 10.142, 22.18], [2.96, 3.733, 19.538], [2.024, 2.536, 18.342], [9.915, 10.142, 23.654], [0.788, 3.14, 22.182], [2.226, 3.141, 23.711], [2.958, 1.513, 12.808], [7.452, 8.537, 18.892], [8.468, 6.073, 19.357], [9.468, 3.602, 10.427], [4.662, 10.137, 23.652], [8.624, 4.885, 23.282], [4.668, 3.137, 23.659], [4.67, 6.641, 23.658], [7.472, 10.137, 23.718], [1.902, 4.89, 21.895], [0.421, 6.691, 20.074], [10.163, 4.87, 19.514], [9.874, 4.886, 21.696], [9.277, 7.995, 19.675], [9.47, 10.098, 16.321], [6.115, 6.346, 12.76], [2.339, 0.82, 16.623], [5.296, 8.819, 12.83], [5.081, 2.382, 11.396], [3.479, 7.339, 14.119], [1.054, 9.807, 17.687], [5.544, 3.764, 13.252], [7.721, 5.732, 16.618], [-0.096, 1.726, 17.646], [9.84, 8.003, 17.777], [9.901, 6.032, 15.101], [8.328, 1.754, 16.641], [5.722, 7.692, 17.318], [7.824, 8.231, 16.754], [1.937, 6.07, 15.708], [3.521, 5.168, 13.122], [1.002, 7.629, 14.349], [10.105, 9.914, 19.687], [7.977, 1.19, 18.934], [0.092, 4.662, 11.918], [3.809, 7.005, 16.538]]}, "run_times": ["melt and quench of 2 cells with the learned potential PET-MAD, 64 runs (166 atoms): 2,033 to 5,588 s each on 4 vCPUs (AMD EPYC, Intel Xeon).", "r²SCAN relaxation, 128 runs (166 atoms): 487 to 14,001 s each on 16 vCPUs (AMD EPYC, Intel Xeon).", "HSE06 single point, 4 runs (166 atoms): 531 to 1,068 s each on 16 vCPUs (AMD EPYC, Intel Xeon)."]}